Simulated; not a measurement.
{"material": "amorphous Zr₆₁Al₃₉ oxide", "nominal_atomic_percent": {"Al": 13.9, "O": 64.35, "Zr": 21.75}, "how_its_cells_were_made": "The learned potential PET-MAD-S 1.6 cooled 6 melts of about 101 atoms (starting temperature 3600 to 4100 K) at 78 to 91 K/ps, with its pressure corrected to DFT's, to 45% of their starting temperature, and then to 300 K in a few ps. VASP, in r²SCAN+rVV10 without spin, then relaxed each glass's atoms and volume at 0 K. Springs kept the hot anions from pairing. So fast a quench leaves more disorder than a real glass has, and the composition may really crystallise or unmix.", "cell": "Number 3 of 6. One cell's values scatter about the glass's.", "atoms_in_the_cell": {"Al": 14, "O": 65, "Zr": 22}, "structure": {"method": "A learned potential's quench, last relaxed in r²SCAN+rVV10 by our DFT code.", "cubic_cell_side_angstrom": 10.692, "positions_angstrom": {"Al": [[2.67, 9.94, 2.98], [9.62, 7.49, 6.92], [4.22, 4.69, 6.96], [3.76, 2.83, 4.93], [3.14, 1.77, 1.05], [10.28, 4.66, 6.11], [0.61, 3.43, 0.47], [2.95, 4.85, 9.66], [8.7, 10.02, 2.1], [3.01, 7.02, 7.0], [8.86, 1.71, 10.57], [8.64, 2.73, 5.14], [9.01, 2.42, 2.42], [4.6, 5.56, 4.04]], "O": [[4.84, 1.97, 1.59], [9.86, 7.17, 3.63], [5.66, 8.63, 5.82], [10.66, 2.0, 10.42], [9.99, 2.13, 4.05], [0.93, 5.96, 1.84], [3.01, 5.28, 3.09], [3.69, 8.81, 0.88], [8.51, 0.46, 9.31], [6.97, 4.64, 9.66], [7.09, 7.31, 8.76], [7.61, 2.5, 3.62], [10.37, 9.2, 2.01], [9.81, 8.21, 8.5], [6.23, 6.01, 4.79], [4.33, 9.73, 3.48], [10.62, 0.35, 6.72], [4.64, 7.01, 2.89], [4.84, 0.39, 7.4], [0.98, 7.88, 0.04], [0.01, 8.5, 5.99], [8.26, 6.06, 2.0], [7.93, 9.71, 7.14], [4.53, 7.37, 7.93], [3.96, 3.02, 6.67], [0.64, 5.17, 4.86], [1.62, 2.46, 8.18], [4.18, 1.23, 4.46], [2.06, 2.88, 4.51], [1.16, 4.71, 9.99], [5.9, 4.94, 1.21], [3.14, 0.98, 10.16], [7.2, 8.11, 3.49], [8.16, 7.35, 5.93], [1.51, 7.45, 7.88], [6.4, 0.32, 5.21], [1.94, 8.33, 2.94], [6.15, 9.79, 9.27], [5.97, 7.69, 0.51], [6.83, 10.48, 2.43], [9.11, 10.03, 3.97], [10.03, 5.81, 7.41], [7.71, 2.14, 6.56], [8.66, 4.53, 5.29], [2.51, 0.49, 6.65], [2.29, 0.32, 1.68], [5.93, 4.94, 7.25], [10.24, 3.65, 1.91], [10.3, 2.93, 6.45], [9.01, 2.99, 8.96], [4.92, 3.78, 4.12], [4.0, 3.44, 9.73], [7.72, 2.7, 0.85], [2.1, 3.14, 1.38], [3.87, 5.96, 5.74], [9.18, 0.9, 1.51], [2.89, 8.64, 6.14], [8.38, 8.8, 0.68], [0.72, 10.49, 9.11], [1.51, 10.54, 4.23], [2.95, 5.32, 7.97], [9.37, 6.34, 10.42], [3.01, 9.31, 9.01], [3.45, 6.28, 10.56], [6.26, 2.27, 8.84]], "Zr": [[10.04, 7.24, 1.5], [3.43, 1.72, 8.29], [5.86, 3.31, 0.2], [7.57, 9.41, 5.14], [8.14, 9.05, 9.38], [10.52, 1.69, 8.33], [8.02, 6.19, 4.0], [2.84, 6.86, 1.72], [7.25, 6.14, 0.21], [5.63, 8.64, 2.3], [4.22, 10.15, 5.66], [1.93, 9.86, 10.6], [4.73, 8.37, 9.67], [6.78, 0.58, 7.7], [0.19, 8.88, 4.0], [6.2, 6.94, 6.79], [1.24, 4.36, 3.19], [1.33, 9.52, 7.37], [5.91, 1.4, 3.34], [0.81, 1.46, 5.27], [0.36, 6.52, 9.28], [7.42, 3.66, 7.98]]}}, "density": {"method": "The volume that VASP's r²SCAN+rVV10 gave after the learned potential's quench.", "known_error": "It was 4% from the measured density (root mean square) in 45 oxide glasses and dense films.", "g_per_cm3": 4.65}, "thermal_conductivity": {"method": "Calculated by the harmonic theory of Allen and Feldman, in r²SCAN+rVV10 without spin, by our plane-wave PAW DFT code. That relaxed the cell's atoms again at its volume, to 0.003 eV/Å, and found its force constants by perturbation theory, at 500 eV and Γ. They were interpolated to 4×4×4 wavevectors, with the long-ranged forces of the Born charges. A mode's diffusivity sums its couplings to the others by the heat flux, and we gave that sum's delta function a Gaussian's standard deviation of 1.2 meV, which is four spacings of the lower half of the modes. The modes have Bose–Einstein statistics, and the structure is frozen at every temperature. Anharmonicity, the long free paths of sound waves, any electrons' heat and a film's interfaces are left out.", "known_error": "It usually reads low, and it failed its check on films. For about 55 bulk oxide glasses at room temperature, it gave a median 0.8 of the measured value, and 0.65 to 1.1 for eight in ten. About a quarter of those were measured as diffusivities, which we multiplied by our own heat capacities. For 19 oxide and nitride films the median was 0.8 too, but that range was 0.5 to 1.6, and it predicted the changes between one laboratory's films no better than assuming none. In–Zn and In–Ga–Zn oxides read 0.45 to 0.75, and no oxide of Hf or Zr could be checked. Other temperatures are nearly unchecked, and the cold values can be much lower still, as Si₃N₄'s was at 100 K.", "at_300_k_w_per_m_k": 1.06, "along_x_y_and_z_at_300_k_w_per_m_k": [1.02, 1.05, 1.11], "by_temperature_w_per_m_k": {"100 K": 0.482, "150 K": 0.702, "200 K": 0.862, "250 K": 0.978, "300 K": 1.06, "400 K": 1.16, "500 K": 1.22, "600 K": 1.26}}, "dielectric_response": {"method": "Perturbation theory in r²SCAN+rVV10 by our DFT code, on a shifted 2×2×2 mesh, with the ions' part from the harmonic modes at Γ. One soft mode can dominate that part in a cell.", "known_error": "These weren't themselves checked against measurements. In 356 oxide cells both constants were a median 2% above those of a method in VASP, whose static constant erred by about 25% against measured oxides. That one was 1.6 to 1.8 times too high for five of nine films with much La or Zr, and only 0.4 to 0.6 of the four highest measured constants, those of Nb₂O₅, SrTa₂O₆, LaLuO₃ and a bismuth borate.", "electronic_dielectric_constant": 3.98, "static_dielectric_constant": 20.6, "mean_born_charges_e": {"Al": 2.98, "O": -2.33, "Zr": 4.98}}, "run_times": ["r²SCAN+rVV10 relaxation, perturbation theory with a field and Allen–Feldman sums in our DFT code (101 atoms): 464 s on 16 vCPUs (AMD EPYC)."]}